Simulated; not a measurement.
{"formula": "C13H14N2O2", "space_group": "P-1", "property": "electric field gradients and quadrupole couplings", "method": {"name": "r²SCAN+rVV10", "program": "dft", "known_error": "In our tests on 74 crystals, 83 quadrupole couplings of various elements lay typically 10% from the measured ones, and within 25% four times in five, though small ones can be far off."}, "notes": ["The gradients are for atoms at rest. Vzz is the tensor's principal value of largest size. A coupling is the size of eQVzz/h, for the isotope's tabulated quadrupole moment Q (Stone, IAEA, INDC(NDS)-0833, 2021). A site's number counts its element's sites in the structure's order.", "Our tests had no ²H, and no ¹⁴N in a molecule. Where water or a CH₃, NH₃ or NH₄ group turns, a measured coupling is an average, and can be far smaller.", "The remaining notes are on the crystal's structure and ground state.", "In a crystal of molecules, the gap in r²SCAN+rVV10 was typically 35 to 45% narrower than by G₀W₀ in our tests."], "caution": "Some of these results are doubtful; see the notes after them.", "values": {"sites": {"C1": {"Vzz_1e21_V_per_m2": 3.23, "asymmetry": 0.43}, "C2": {"Vzz_1e21_V_per_m2": -2.54, "asymmetry": 0.11}, "C3": {"Vzz_1e21_V_per_m2": 2.94, "asymmetry": 0.12}, "C4": {"Vzz_1e21_V_per_m2": 3.01, "asymmetry": 0.4}, "C5": {"Vzz_1e21_V_per_m2": 3.46, "asymmetry": 0.09}, "C6": {"Vzz_1e21_V_per_m2": 3.05, "asymmetry": 0.07}, "C7": {"Vzz_1e21_V_per_m2": 2.12, "asymmetry": 0.77}, "C8": {"Vzz_1e21_V_per_m2": -3.34, "asymmetry": 0.98}, "C9": {"Vzz_1e21_V_per_m2": 3.42, "asymmetry": 0.12}, "C10": {"Vzz_1e21_V_per_m2": 5.16, "asymmetry": 0.11}, "C11": {"Vzz_1e21_V_per_m2": 1.57, "asymmetry": 0.23}, "C12": {"Vzz_1e21_V_per_m2": -1.76, "asymmetry": 0.93}, "C13": {"Vzz_1e21_V_per_m2": 0.71, "asymmetry": 0.34}, "H1": {"Vzz_1e21_V_per_m2": 2.83, "asymmetry": 0.08, "isotope": "2H", "quadrupole_coupling_size_MHz": 0.195, "highest_NQR_line_MHz": 0.151}, "H2": {"Vzz_1e21_V_per_m2": 2.87, "asymmetry": 0.06, "isotope": "2H", "quadrupole_coupling_size_MHz": 0.198, "highest_NQR_line_MHz": 0.151}, "H3": {"Vzz_1e21_V_per_m2": 2.68, "asymmetry": 0.08, "isotope": "2H", "quadrupole_coupling_size_MHz": 0.185, "highest_NQR_line_MHz": 0.143}, "H4": {"Vzz_1e21_V_per_m2": 2.69, "asymmetry": 0.05, "isotope": "2H", "quadrupole_coupling_size_MHz": 0.186, "highest_NQR_line_MHz": 0.142}, "H5": {"Vzz_1e21_V_per_m2": 2.82, "asymmetry": 0.02, "isotope": "2H", "quadrupole_coupling_size_MHz": 0.195, "highest_NQR_line_MHz": 0.148}, "H6": {"Vzz_1e21_V_per_m2": 2.69, "asymmetry": 0.07, "isotope": "2H", "quadrupole_coupling_size_MHz": 0.186, "highest_NQR_line_MHz": 0.143}, "H7": {"Vzz_1e21_V_per_m2": 2.74, "asymmetry": 0.07, "isotope": "2H", "quadrupole_coupling_size_MHz": 0.19, "highest_NQR_line_MHz": 0.145}, "H8": {"Vzz_1e21_V_per_m2": 2.82, "asymmetry": 0.03, "isotope": "2H", "quadrupole_coupling_size_MHz": 0.195, "highest_NQR_line_MHz": 0.148}, "H9": {"Vzz_1e21_V_per_m2": 2.89, "asymmetry": 0.04, "isotope": "2H", "quadrupole_coupling_size_MHz": 0.199, "highest_NQR_line_MHz": 0.152}, "H10": {"Vzz_1e21_V_per_m2": 2.8, "asymmetry": 0.03, "isotope": "2H", "quadrupole_coupling_size_MHz": 0.193, "highest_NQR_line_MHz": 0.146}, "H11": {"Vzz_1e21_V_per_m2": 2.65, "asymmetry": 0.08, "isotope": "2H", "quadrupole_coupling_size_MHz": 0.183, "highest_NQR_line_MHz": 0.141}, "H12": {"Vzz_1e21_V_per_m2": 3.01, "asymmetry": 0.06, "isotope": "2H", "quadrupole_coupling_size_MHz": 0.208, "highest_NQR_line_MHz": 0.159}, "H13": {"Vzz_1e21_V_per_m2": 2.93, "asymmetry": 0.08, "isotope": "2H", "quadrupole_coupling_size_MHz": 0.203, "highest_NQR_line_MHz": 0.156}, "H14": {"Vzz_1e21_V_per_m2": 2.84, "asymmetry": 0.02, "isotope": "2H", "quadrupole_coupling_size_MHz": 0.196, "highest_NQR_line_MHz": 0.148}, "O1": {"Vzz_1e21_V_per_m2": -14.8, "asymmetry": 0.06, "isotope": "17O", "quadrupole_coupling_size_MHz": 9.19, "highest_NQR_line_MHz": 2.76}, "O2": {"Vzz_1e21_V_per_m2": 14.9, "asymmetry": 0.35, "isotope": "17O", "quadrupole_coupling_size_MHz": 9.22, "highest_NQR_line_MHz": 2.7}, "N1": {"Vzz_1e21_V_per_m2": -6.51, "asymmetry": 0.49, "Vzz_axis": "at 85° to its shortest bond (to C)", "isotope": "14N", "quadrupole_coupling_size_MHz": 3.22, "highest_NQR_line_MHz": 2.81}, "N2": {"Vzz_1e21_V_per_m2": -8.48, "asymmetry": 0.86, "Vzz_axis": "at 34° to its shortest bond (to C)", "isotope": "14N", "quadrupole_coupling_size_MHz": 4.19, "highest_NQR_line_MHz": 4.04}}}, "structure": {"cell": {"a": 8.146, "b": 8.146, "c": 10.474, "alpha": 74.29, "beta": 83, "gamma": 58.21}, "sites": [["C", "2i", 0.1356, 0.0329, 0.1292], ["C", "2i", 0.1328, 0.0231, 0.7755], ["C", "2i", 0.162, 0.3158, 0.1571], ["C", "2i", 0.172, 0.1348, 0.2134], ["C", "2i", 0.1857, 0.415, 0.2352], ["C", "2i", 0.2105, 0.0514, 0.3495], ["C", "2i", 0.2216, 0.3329, 0.3714], ["C", "2i", 0.2471, 0.4438, 0.4508], ["C", "2i", 0.2357, 0.1494, 0.428], ["C", "2i", 0.3036, 0.4563, 0.663], ["C", "2i", 0.3314, 0.912, 0.7914], ["C", "2i", 0.3683, 0.7411, 0.891], ["C", "2i", 0.3347, 0.3329, 0.8034], ["H", "2i", 0.0353, 0.1645, 0.7104], ["H", "2i", 0.1367, 0.3794, 0.0512], ["H", "2i", 0.1749, 0.6048, 0.6515], ["H", "2i", 0.1646, 0.0779, 0.0251], ["H", "2i", 0.179, 0.5549, 0.1902], ["H", "2i", 0.2254, 0.8714, 0.1631], ["H", "2i", 0.2213, 0.909, 0.3937], ["H", "2i", 0.2123, 0.3131, 0.8348], ["H", "2i", 0.2675, 0.0831, 0.533], ["H", "2i", 0.3481, 0.4097, 0.8683], ["H", "2i", 0.4276, 0.4715, 0.627], ["H", "2i", 0.4337, 0.9507, 0.7399], ["H", "2i", 0.5064, 0.6172, 0.9334], ["H", "2i", 0.4647, 0.1859, 0.8139], ["O", "2i", 0.2415, 0.601, 0.4034], ["O", "2i", 0.2766, 0.3545, 0.58], ["N", "2i", 0.064, 0.9188, 0.8627], ["N", "2i", 0.2055, 0.7445, 0.9341]], "relaxed_in": "r²SCAN+rVV10", "starting_structure": "a measured one from the Crystallography Open Database"}, "ground_state": {"method": "r²SCAN+rVV10", "program": "dft", "energy_above_hull_meV_per_atom": 200, "magnetic_order": "none"}, "notes_on_the_results": {"notes": ["By Löwdin's projections, N1's p orbital along the axis of Vzz holds 1.47 electrons, and the two across it 1.13 each on average; N2's p orbital along the axis of Vzz holds 1.54 electrons, and the two across it 1.13 each on average. These counts move charge from anions to cations, so they compare only between sites with like neighbours, and to about 0.03 electron. In our tests such counts followed large changes of a gradient, but not always those of about 10%.", "Where the asymmetry is near 1, Vzz's sign and axis say little.", "The remaining notes are on the crystal's structure and ground state.", "Its volume ends 9% smaller than in the measured structure from which it began. The calculation leaves out thermal and zero-point expansion."]}, "run_times": {"this_property": ["r²SCAN+rVV10 single point with electric field gradients (62 atoms, 75 k-points): 14 s on 16 vCPUs (AMD EPYC).", "r²SCAN+rVV10 single point (62 atoms, 75 k-points): 54 s on 16 vCPUs (Intel Xeon).", "Together these used 18 vCPU-minutes."]}}